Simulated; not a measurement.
{"formula": "Zr4AlC2Se", "space_group": "P-6m2", "property": "plasma frequency and Fermi velocity", "method": {"name": "r²SCAN", "program": "The DFT code and BoltzTraP2 26.3.1", "known_error": "In our tests on 28 metals, its plasma frequencies missed the measured ones by 13% in the median and were mostly too high, most of all in the magnets Fe and FeSn, at 1.7 and 2.6 times the measured."}, "notes": ["BoltzTraP2 interpolated the bands from 840 irreducible k-points. The sums over the Fermi surface are at 300 K, without spin–orbit coupling. The plasma frequency is Drude's, unscreened. All electrons are taken to have one mean free path λ, which isn't calculated. Correlations that make electrons heavier are left out."], "values": {"plasma_frequency_eV": 3.01, "rms_fermi_velocity_1e5_m_per_s": 5.51, "resistivity_times_mean_free_path_1e-16_ohm_m2": 30.0, "lowest_plasma_frequency_eV": 1.99, "highest_plasma_frequency_eV": 3.41, "resistivity_times_mean_free_path_along_best_axis_1e-16_ohm_m2": 23.5, "resistivity_times_mean_free_path_along_worst_axis_1e-16_ohm_m2": 66.4}, "structure": {"cell": {"a": 3.401, "c": 13.552}, "sites": [["Zr", "2g", 0, 0, 0.3552], ["Zr", "2h", "1/3", "2/3", 0.1728], ["Al", "1a", 0, 0, 0], ["C", "2i", "2/3", "1/3", 0.2645], ["Se", "1d", "1/3", "2/3", 0.5]], "relaxed_in": "r²SCAN", "starting_structure": "a calculated one from the Open Quantum Materials Database"}, "ground_state": {"method": "r²SCAN", "program": "dft", "energy_above_hull_meV_per_atom": 33, "magnetic_order": "none"}, "notes_on_the_results": {"notes": ["The plasma frequency is 3.41 eV in the ab plane and 1.99 along c, with a root mean square of 3.01. On their own k-mesh, these sums have 0.19 states per eV and atom at the Fermi level.", "The resistivity times λ is 23.5 × 10⁻¹⁶ Ω m² in the ab plane and 66.4 along c, with a harmonic mean of 30.0."]}, "run_times": {"this_property": ["r²SCAN single point with band energies, 2 runs (8 atoms, 432 k-points): 19 s (bands at 72 k-points) and 21 s (bands at 120 k-points) on 4 vCPUs (AMD EPYC).", "r²SCAN single point with band energies, 5 runs (8 atoms, 432 k-points): from 11 s (bands at 300 k-points) to 17 s (bands at 840 k-points) on 16 vCPUs (AMD EPYC), summing to 65 s.", "BoltzTraP2, band interpolation and Boltzmann transport, 4 runs (8 atoms, 5 bands): from 3 s (120 irreducible k-points) to 12 s (840 irreducible k-points) on 4 vCPUs, summing to 23 s.", "Together these used 22 vCPU-minutes."]}}